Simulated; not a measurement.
{"step": "Ir(MeCp)(cod)* → Ir(MeCp)* + cod*", "covered_by": "O*, 14 in the cell, or 7.7 a nm²", "abbreviations": {"MeCp": "methylcyclopentadienyl, C6H7", "cod": "1,5-cyclooctadiene, C8H12"}, "face": "Ir(211)", "about": "Part of a network of reactions for the thermal atomic layer deposition of Ir on itself. The slab was cut from the crystal at rev-vdW-DF2's lattice (a = 3.859 Å), and is 8.5 Å thick, with its lowest 50% of atoms held. It has (111) terraces three atoms wide, between (100) steps. In rev-vdW-DF2's tests of this slab with Cl, CO and an adatom, a finer k-mesh than the energies' moved an energy of adsorption by up to 0.008 eV (0.4%), a wider cell (where the site was the same) by 0.009 eV (0.5%), and more held layers by 0.02 eV (1.2%), where the percentages are of those energies' mean size.", "method": "Plane-wave PAW DFT in our DFT code. rev-vdW-DF2 made the structures and vibrations, from starts that learned potentials proposed, and r²SCAN+rVV10, optB88-vdW and RPBE are single points on those structures. optB88-vdW is close kin to rev-vdW-DF2, so their agreement shows little. RPBE has no dispersion, so it binds large fragments too weakly, to the slab and to each other. A star marks what is adsorbed. Energies are electronic, with no zero-point energy unless they say so. PET-MAD ran with D3 dispersion. The slab is Ir120, with its lowest 60 atoms held, in a cell of 1.82 nm² by 30 Å, with a dipole correction. Its k-mesh is 2×2 shifted for structures and 2×2 shifted for energies, which are extrapolated from a Gaussian smearing of 0.2 eV. Each energy had a search for lower electronic states. rev-vdW-DF2's also tested for a magnet, and the other methods have spin only where it found one. In a bond or a structure the slab's atoms are marked (s) and the layer's (l), and z is from the slab's highest atom under the layer alone. Atoms count as bonded within 1.22 times the sum of their covalent radii plus 0.1 Å, and hollows of different stacking aren't told apart. Wavenumbers are with the slab held still, so by the reduced mass the stretch of a bond to one of its atoms is too low, by up to about half where that atom is much the lighter. The layer is held still too, so the stretch of a heavy atom's bond to one of its light atoms can be several times too low. The layer's copies are spectators, and whatever the equation names is added to them. Every structure has that same count, which stay whole on the slab but are arranged anew, and its energy is taken against the layer alone, as its own search arranged it, which needn't be the lowest way. What is added can squeeze the spectators into the rest of a small cell, which can cost more than on a wide face at this coverage. Only a metal atom that is added, bare or in a complex, may bond to spectators, and not if one of its ligands is their like. Any other bond to one counts as another species, and so as another step. Whether such a layer would form, or last at a process's temperature, isn't tested here. Each reactant and product is at its lowest found, in a cell of its own with the whole layer. But Ir(MeCp)(cod)* was sought by landing the free molecule, so a lower form may lie behind a barrier. A path may pass through such a form, and the values still count from the given one.", "the_layer_alone_in_rev-vdW-DF2": {"copies_by_their_bonds": {"O to 2 Ir": 10, "O to 3 Ir": 4}}, "search": "The learned potential PET-MAD began 32 scans, tried tops in 80 further arrangements of the spectators, and refined the lowest. DFT tried 2 of its lowest paths, and a lower one may exist. Moves between sites, of the spectators too, are taken to be faster than the step.", "known_errors": ["Against 15 barriers of small molecules on Ru, Rh, Ir and NiAl, derived from measurements (three are those of functionals that match molecular beams, one of them RPBE), the mean absolute error was 0.41 eV (46% of the mean size) in rev-vdW-DF2, 0.50 (55%) in r²SCAN+rVV10, 0.35 (39%) in optB88-vdW and 0.16 (18%) in RPBE. On average rev-vdW-DF2 put the 7 from the gas 0.56 eV (77%) too low, the 5 splittings on the surface 0.29 eV (31%) too low and the 3 recombinations 0.28 eV (22%) too high. In rev-vdW-DF2, 29 differences between them of over 0.2 eV (0.87 on average) were 58% off, and 86% had the right sign. So rev-vdW-DF2 missed our pass mark (0.2 eV and 25%, with differences under 50% off and 85% right in sign). RPBE met it. Trends between faces are barely tested. No measured case had a halogen, a precursor or a large ligand, or was on Mo or a silicide.", "In all 26 whole reactions that were checked against tabulated enthalpies (of metal halides, carbonyls and RuO₄), all four methods put the way from the gaseous precursor to the film too far uphill, by a mean 1.6 to 1.9 eV a molecule (47% to 57% of the mean size). Their spread doesn't show this error, and how it's shared among the steps is unknown.", "That check is of clean faces. Among spectators only two values were checked, water's binding among O on Ru and CO's barrier to burning among O on Rh (with 0.44 of a layer, against the measured 0.5), and the mean absolute error was 0.18 eV (20% of the mean size) in rev-vdW-DF2, 0.33 (37%) in r²SCAN+rVV10, 0.18 (21%) in optB88-vdW and 0.27 (30%) in RPBE. These are too few for a pass.", "A lower arrangement may exist. A fragment that is no step's reactant has seldom had such a start.", "Of 161 random states and tops on covered faces, a search twice as long from another seed found one lower by over 0.1 eV for 29 (18%), by 1.12 eV at most, and only a higher one for 25. It found one for 1 of the 2 that had none.", "In 14 random cases with no spin in the narrower cells, VASP's r²SCAN+rVV10 gave the saddles' heights over their two ends within 0.008 eV of this program's on average (1.0% of their mean size), and 0.04 eV at worst."], "outcome": "The top is a saddle that was converged on DFT's forces, with a negative curvature along its mode. DFT relaxations from its two sides gave the structures before and after it. Those could stop at 0.05 eV/Å, so either may be a shelf and no true minimum. It's the highest point of a path of several stages, not all of which DFT followed. The reactants are still whole on both sides of this saddle, so it only changes how they're bound. A further search went on from there towards the products, and its top lies 0.03 eV lower in rev-vdW-DF2.", "top_above_the_reactants_eV": {"covered": {"rev-vdW-DF2": 1.17, "r²SCAN+rVV10": 1.12, "optB88-vdW": 1.04, "RPBE": 0.94, "range": "0.23 eV, 22% of their mean size (0.13 eV without RPBE)"}, "clean": {"rev-vdW-DF2": 0.78, "r²SCAN+rVV10": 0.72, "optB88-vdW": 0.82, "RPBE": 0.85}}, "top_above_the_free_molecule_eV": {"covered": {"rev-vdW-DF2": -1.16, "r²SCAN+rVV10": -1.64, "optB88-vdW": -1.56, "RPBE": 0.53, "range": "2.17 eV, 178% of their mean size (0.48 eV without RPBE)", "signs": "differ, but only by RPBE's"}, "clean": {"rev-vdW-DF2": -3.58, "r²SCAN+rVV10": -4.35, "optB88-vdW": -3.43, "RPBE": -0.28}}, "rise_of_the_top_from_the_clean_face_eV": {"rev-vdW-DF2": 2.42, "r²SCAN+rVV10": 2.71, "optB88-vdW": 1.86, "RPBE": 0.81, "range": "1.90 eV, 97% of their mean size (0.85 eV without RPBE)", "signs": "agree"}, "rates": {"about": "By transition-state theory, at kT/h over the highest in free energy of the top and the two sides, with no tunnelling, diffusion or count of equivalent paths. Where two fragments meet, a constant is per site, and is to be multiplied by both coverages. The adsorbate's atoms vibrate harmonically on a rigid slab, with imaginary modes and those under 50 cm⁻¹ raised to that, which understates the entropy of what is loosely bound. They leave out the layer's own vibrations and the entropy of its arrangements. The products apart have no energy here, so no rise to them is counted.", "°C": [200, 300, 400], "forward": {"rev-vdW-DF2_zero_point_change_to_the_top_eV": 0.01, "rev-vdW-DF2_prefactor_over_the_top_at_300_°C_per_s": "1.3e+13", "log10_rate_constant_per_s": {"rev-vdW-DF2": [0.5, 2.8, 4.3], "r²SCAN+rVV10": [1.0, 3.2, 4.7], "optB88-vdW": [1.9, 3.9, 5.3], "RPBE": [3.0, 4.8, 6.1], "range": [2.5, 2.0, 1.8], "range_without_RPBE": [1.4, 1.1, 1.0]}}, "from_the_gas": {"about": "Of an ideal gas that is trapped at every collision, and then either leaves or takes this step, on 15 sites a nm². It assumes a free way to where the path begins, which may be a ready hole in the layer, so the real chance may be orders of magnitude lower.", "collisions_per_site_and_s_at_10_Pa": [4100.0, 3800.0, 3500.0], "log10_chance_per_collision_if_the_way_in_is_free": {"rev-vdW-DF2": [0.0, 0.0, 0.0], "r²SCAN+rVV10": [0.0, 0.0, 0.0], "optB88-vdW": [0.0, 0.0, 0.0], "RPBE": [-11.8, -10.5, -9.6], "range": [11.8, 10.5, 9.6], "range_without_RPBE": [0.0, 0.0, 0.0]}}}, "in_rev-vdW-DF2": {"apart": {"Ir(MeCp)(cod)*": "C to 1 Ir"}, "along_the_path": {"before": {"eV_against_the_top_on_the_structures_mesh": -1.18, "parting_Ir1–C15_Å": 2.28, "bonded": "it lies clear of the slab; Ir to a spectator's O"}, "top": {"eV_against_the_top_on_the_structures_mesh": 0.0, "parting_Ir1–C15_Å": 2.28, "bonded": "no bond to the slab; Ir to a spectator's O"}, "after": {"eV_against_the_top_on_the_structures_mesh": -0.21, "parting_Ir1–C15_Å": 2.26, "bonded": "no bond to the slab; Ir to a spectator's O (×2)"}}, "at_the_top": {"bonds_to_the_slab_Å": "none, and the nearest contact is 2.57 Å", "own_bonds_Å": {"Ir1–C6": 2.19, "C2–C6": 1.48, "Ir1–C7": 2.14, "C6–C7": 1.46, "Ir1–C9": 2.17, "C7–C9": 1.44, "Ir1–C11": 2.17, "C9–C11": 1.44, "Ir1–C13": 2.18, "C6–C13": 1.44, "C11–C13": 1.43, "Ir1–C15": 2.28, "Ir1–C17": 2.29, "C15–C17": 1.4, "C17–C19": 1.51, "C19–C22": 1.54, "C22–C25": 1.5, "C25–C27": 1.34, "C27–C29": 1.5, "C15–C32": 1.52, "C29–C32": 1.54}, "bader_charge_e": 1.4, "bader_charges_e": {"Ir1": 0.83, "C2": 0.03, "C6": -0.03, "C7": -0.07, "C9": -0.08, "C11": -0.04, "C13": -0.09, "C15": -0.09, "C17": -0.08, "C19": 0.06, "C22": 0.06, "C25": -0.05, "C27": -0.04, "C29": 0.04, "C32": 0.06}, "work_function_eV": {"the_layer_alone": 6.82, "with_it": 4.52}, "wavenumbers_cm-1": "39i 29 31 45 58 62 81 105 110 127 150 164 176 202 212 255 290 300 304 324 366 386 403 411 469 526 546 563 609 634 672 709 738 804 806 813 847 853 866 871 884 897 909 932 967 968 981 989 999 1008 1013 1025 1026 1045 1058 1098 1156 1183 1204 1212 1223 1230 1258 1264 1310 1316 1322 1339 1348 1358 1364 1376 1381 1392 1409 1416 1420 1428 1429 1448 1462 1501 1659 2909 2913 2927 2937 2947 2956 2964 2984 2998 3002 3009 3022 3028 3040 3041 3049 3102 3144 3154", "to_the_nearest_spectators_Å": ["Ir1–O(l) 2.04", "H5–O(l) 2.22", "H12–O(l) 2.43"], "structure_Å": "Ir1 0.00 0.00 3.02; C2 1.04 3.13 3.46; H3 0.40 3.41 4.31; H4 1.99 3.68 3.54; H5 0.55 3.46 2.53; C6 1.33 1.68 3.45; C7 1.26 0.76 4.58; H8 0.88 1.02 5.56; C9 1.77 -0.52 4.16; H10 1.85 -1.42 4.77; C11 2.12 -0.41 2.77; H12 2.46 -1.23 2.13; C13 1.86 0.93 2.35; H14 1.97 1.30 1.32; C15 -2.05 -0.89 3.49; H16 -2.10 -1.54 2.60; C17 -1.15 -1.35 4.46; H18 -0.64 -2.29 4.19; C19 -1.16 -1.10 5.94; H20 -1.46 -2.07 6.39; H21 -0.13 -0.94 6.31; C22 -2.10 -0.02 6.49; H23 -3.14 -0.28 6.23; H24 -2.05 -0.08 7.59; C25 -1.78 1.39 6.07; H26 -1.15 1.96 6.77; C27 -2.19 2.02 4.96; H28 -1.88 3.07 4.85; C29 -3.04 1.54 3.83; H30 -4.04 2.00 3.92; H31 -2.63 1.97 2.90; C32 -3.25 0.03 3.61; H33 -3.81 -0.07 2.67; H34 -3.92 -0.38 4.38; O(l) -1.24 0.57 1.50; O(l) -1.23 3.38 1.21; O(l) 2.98 -2.66 0.24"}}, "notes": ["Ir(MeCp)(cod)* is bound differently on the clean face (Ir to 4 Ir; C to 1 Ir (×6)), so the two faces' values are of unlike states.", "On the clean face, the Ir–C distance is already 2.60 Å in the minimum before the saddle, which is past what counts as a bond. ", "The two faces' tops are bound in unlike ways, so their difference includes a change of path."], "doubts": ["Some of these results are doubtful; see the notes after them."], "notes_on_the_results": {"doubts": ["In rev-vdW-DF2 1 of 5 starts of Ir(MeCp)(cod)* didn't stay as they were. The lowest of those became Ir(cod)* + (MeCp)*, 0.62 eV below the given state, which may be short-lived.", "Ir(MeCp)(cod)* on the clean face has a ring that lies on the slab, and holds its Ir by only one carbon, so it's well on the way to splitting."]}, "run_times": ["a search for a fragment's layers with the learned potential PET-MAD (158 atoms): 4,424 s on 16 vCPUs (AMD EPYC).", "anneals by molecular dynamics, and relaxations with a learned potential, and not DFT (134 atoms): 85 s on one shared H100.", "relaxations with a learned potential, and not DFT (134 atoms): 1 s on one shared H100.", "rev-vdW-DF2 relaxation of a slab in our DFT code, 4 runs (134 atoms): 183 to 268 s each on 16 vCPUs (AMD EPYC, Intel Xeon).", "rev-vdW-DF2 single point on a slab in our DFT code, with a search for lower electronic states, 4 runs (134 to 168 atoms): 190 to 1,810 s each on 16 vCPUs (AMD EPYC, Intel Xeon).", "a search for a fragment's poses with the learned potential PET-MAD (154 atoms): 2,899 s on 16 vCPUs (Intel Xeon).", "a search for a step's saddles with the learned potential PET-MAD, 3 runs (154 to 168 atoms): 4,120 to 9,112 s each on 16 vCPUs (AMD EPYC, Intel Xeon).", "a search for a fragment's poses among spectators with the learned potential PET-MAD (168 atoms): 2,429 s on 16 vCPUs (AMD EPYC).", "rev-vdW-DF2 search for a saddle and its ends in our DFT code, with the learned potential PET-MAD choosing the steps, 2 runs (168 atoms): 7,257 to 9,491 s each on 16 vCPUs (Intel Xeon).", "r²SCAN+rVV10 single point on a slab in our DFT code, with a search for lower electronic states, 2 runs (134 to 168 atoms): 558 to 595 s each on 16 vCPUs (Intel Xeon).", "optB88-vdW single point on a slab in our DFT code, with a search for lower electronic states, 2 runs (134 to 168 atoms): 106 to 206 s each on 16 vCPUs (AMD EPYC).", "RPBE single point on a slab in our DFT code, with a search for lower electronic states, 2 runs (134 to 168 atoms): 94 to 120 s each on 16 vCPUs (AMD EPYC, Intel Xeon).", "rev-vdW-DF2 force constants of an adsorbate by finite differences in our DFT code, 6 runs (168 atoms): 1,964 to 5,161 s each on 16 vCPUs (AMD EPYC, Intel Xeon)."]}